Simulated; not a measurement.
{"fragment": "SiC", "formula": "SiC", "face": "Mo₃Si(110)", "about": "Part of a survey of atoms and small clusters of C, B, Si and P, some with N or O, which a precursor or co-reactant might leave in the thermal atomic layer deposition of Mo3Si on itself. The slab was cut from the crystal at rev-vdW-DF2's lattice (a = 4.891 Å), and is 6.7 Å thick, with its lowest 44% of atoms held and Si outermost. In rev-vdW-DF2 it had the lowest surface energy of 15 endings of 5 low-index faces that aren't polar, each in its smallest cell, at chemical potentials midway between those of the film's equilibria with its two neighbouring solids. In rev-vdW-DF2's tests of this slab with Cl, CO and an adatom, a finer k-mesh than the energies' moved an energy of adsorption by up to 0.008 eV (0.5%), a wider cell (where the site was the same) by 0.005 eV (0.3%), and more held layers by 0.05 eV (3.1%), where the percentages are of those energies' mean size.", "method": "Plane-wave PAW DFT. rev-vdW-DF2 made the structures and vibrations, from starts that learned potentials proposed, and r²SCAN+rVV10, optB88-vdW and RPBE are single points on those structures. optB88-vdW is close kin to rev-vdW-DF2, so their agreement shows little, and RPBE has no dispersion, so it binds large fragments too weakly. A star marks what is adsorbed. Each fragment is alone in its cell on a clean face, where a film that grows is crowded and rough. Energies are electronic, with no zero-point energy unless they say so. The slab is Mo48Si24, with its lowest 32 atoms held, in a cell of 1.35 nm² by 22.5 Å, with a dipole correction. Its k-mesh is 2×2 shifted for structures and 3×3 shifted for energies, which are extrapolated from a Gaussian smearing of 0.2 eV. Each energy had a search for lower electronic states. rev-vdW-DF2's also tested for a magnet, and the other methods have spin only where it found one. Free molecules and solids were relaxed in rev-vdW-DF2 too, in cells and meshes of their own, and each method has one cutoff for them and the slab. Atoms count as bonded within 1.22 times the sum of their covalent radii plus 0.1 Å, and hollows of different stacking aren't told apart. Wavenumbers are with the slab held still, so by the reduced mass the stretch of a bond to one of its atoms is too low, by up to about half where that atom is much the lighter.", "search": "The learned potential PET-MAD relaxed 40 starts, which were made by docking it at random sites. It then tried 16 changes to the lowest. Another learned potential relaxed 48 more starts. DFT relaxed 5 of the proposed structures.", "known_errors": ["Against 9 binding energies of H, O and small molecules on Ru, Rh and Ir, derived from measurements, the mean absolute error was 0.33 eV (29% of the mean size) in rev-vdW-DF2, 0.49 (43%) in r²SCAN+rVV10, 0.33 (29%) in optB88-vdW and 0.29 (25%) in RPBE. In rev-vdW-DF2, all of them were too strong. RPBE's error is mostly that of NH₃ and two alkanes, which it binds too weakly or not at all. In rev-vdW-DF2, 7 differences between them of over 0.2 eV (0.61 on average) were 25% off, and 100% had the right sign. So rev-vdW-DF2 missed our pass mark (0.2 eV and 25%, with differences under 50% off and 85% right in sign). Trends between faces are barely tested. No measured case had a halogen, a precursor or a large ligand, or was on Mo or a compound.", "No measured case had B, Si, P, a bare cluster or a C–C scission, and the error in an energy of formation grows with each atom.", "A random 75 early fragments were searched again, about three times as hard and from another seed. In rev-vdW-DF2 that found a state over 0.1 eV lower (3% of a mean formation energy) in 6 of them, by at most 0.8 eV. The larger ones among them had had about 50 to 65 starts on PET-MAD, where later ones have 112."], "formation_energy_eV": {"reaction": "CH4(g) + SiH4(g) → SiC* + 4 H2(g)", "rev-vdW-DF2": 1.39, "r²SCAN+rVV10": 1.67, "optB88-vdW": 1.54, "RPBE": 2.01, "range": "0.62 eV, 38% of their mean size (0.28 eV without RPBE)", "signs": "agree"}, "in_rev-vdW-DF2": {"bonded": "C to 2 Mo and 1 Si; Si to 3 Mo and 2 Si", "bonds_to_the_slab_Å": {"C1–Si(s)": [1.79], "C1–Mo(s)": [2.11, 2.26], "Si2–Si(s)": [2.45, 2.56], "Si2–Mo(s)": [2.81, 2.86, 3.07]}, "own_bonds_Å": {"C1–Si2": 1.83}, "bader_charge_e": -1.31, "bader_charges_e": {"C1": -2.04, "Si2": 0.72}, "work_function_eV": {"clean": 4.7, "with_it": 4.78}, "d_band_centre_of_the_bonded_atoms_when_clean_eV": -0.36, "largest_move_of_a_slab_atom_Å": 0.22, "wavenumbers_cm-1": "189 222 293 315 461 941", "poses_and_their_eV_above_it_on_the_structures_mesh": [["C to 2 Mo and 1 Si; Si to 3 Mo and 2 Si", 0.0], ["C to 2 Mo and 1 Si; Si to 2 Mo and 1 Si", 0.12], ["C to 3 Mo and 1 Si; Si to 3 Mo and 2 Si", 0.18], ["C to 2 Mo and 1 Si; Si to 2 Mo and 1 Si", 0.21], ["C to 2 Mo and 1 Si; Si to 2 Mo and 1 Si", 0.25]], "structure_Å": "C1 0.00 0.00 0.55; Si2 0.79 -1.56 1.09; Mo(s) -0.83 -0.79 -1.40; Mo(s) 1.65 0.55 -0.63; Si(s) -0.84 1.53 0.15; Mo(s) 1.17 -2.27 -1.61; Si(s) 3.15 -1.51 0.09; Si(s) -0.89 -3.05 0.09"}, "run_times": ["a search for a fragment's poses with the learned potential PET-MAD (74 atoms): 119 s on 16 vCPUs (AMD EPYC).", "relaxations with a learned potential, and not DFT (74 atoms): 5 s on one shared H100.", "rev-vdW-DF2 relaxation of a slab, 6 runs (72 to 74 atoms): 31 to 162 s each on 16 vCPUs (AMD EPYC, Intel Xeon).", "rev-vdW-DF2 single point on a slab, with a search for lower electronic states, 3 runs (72 to 74 atoms): 19 to 419 s each on 16 vCPUs (AMD EPYC, Intel Xeon).", "r²SCAN+rVV10 single point on a slab, with a search for lower electronic states, 2 runs (72 to 74 atoms): 95 to 159 s each on 16 vCPUs (AMD EPYC).", "optB88-vdW single point on a slab, with a search for lower electronic states, 2 runs (72 to 74 atoms): 30 to 60 s each on 16 vCPUs (AMD EPYC).", "RPBE single point on a slab, with a search for lower electronic states, 2 runs (72 to 74 atoms): 38 to 39 s each on 16 vCPUs (AMD EPYC).", "rev-vdW-DF2 force constants of an adsorbate by finite differences in the DFT code (74 atoms): 393 s on 16 vCPUs (Intel Xeon)."]}